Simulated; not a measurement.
{"material": "Na(110) on Ru-ended RuSi(111) (caesium chloride structure)", "family": "metal films on silicides and a germanide", "design": {"metal": "Na(110)", "substrate": "RuSi(111):Ru"}, "interface": "Na(110) on Ru-ended RuSi(111) (caesium chloride structure)", "metal_structure": "bcc", "model": "A clean film on a clean face, at 0 K. It is strained to a common cell with at least six of its atoms to a layer, and never to a smaller one or a multiple of that, even where the two lattices match, so it usually meets the face at many different sites. The work of adhesion is the work to part them, or twice the metal's surface energy if that is less. The contact angle follows from it by the Young–Dupré equation.", "method": "r²SCAN+rVV10 with PAW at 450 eV, in the DFT code. The learned potential PET-MAD searched for the face's reconstruction and the film's placing, and DFT relaxed the lowest that it found, with the ceramic's lower half held and the film's outer layers rigid. There is no dipole correction. Each material's crystal and surface energy, and an insulator's band edges, were calculated once beforehand, and aren't among this design's timed runs.", "check_against_measurements": {"summary": "No measurement of wetting was found for these crystals, so the values are unchecked. On insulating oxides and halides, the same method's changes were 0.73 J/m² off, against 0.84 for predicting none.", "properties": {}}, "warnings": ["This face's ending names its highest atoms, or an ionic crystal's highest cation, which needn't make up its whole outer plane."], "caution": "Some of these results are doubtful; see the notes after them.", "work_of_adhesion_J_per_m2": 0.53, "work_to_part_J_per_m2": 1.48, "work_to_part_before_sides_relax_J_per_m2": 1.63, "work_to_part_by_PET_MAD_J_per_m2": 1.27, "given_back_as_sides_relax_J_per_m2": {"film": 0.12, "ceramic": 0.03}, "contact_angle_degrees": 0, "metal_surface_energy_J_per_m2": 0.26, "ceramic_surface_energy_mean_of_both_faces_J_per_m2": 2.55, "first_layer_above_highest_ceramic_atom_angstrom": 2.02, "first_layer_to_nearest_ceramic_atom": {"Na–Ru": {"least_angstrom": 2.79, "mean_angstrom": 2.93, "film_atoms": 6, "film_atoms_near_the_least": 5, "near_means_within_angstrom": 0.35}, "Na–Si": {"least_angstrom": 3.03, "mean_angstrom": 3.28, "film_atoms": 6, "film_atoms_near_the_least": 5, "near_means_within_angstrom": 0.35}}, "in_the_top_angstrom_of_a_cell_of_the_bare_face": "1 Ru and 1 Si", "area_angstrom2": 73.2, "film_principal_strains": [-0.0028, -0.0229], "angle_as_laid_between_film_shortest_in_plane_bond_and_face_shortest_repeat_degrees": 19.1, "k_mesh": [4, 3, 1], "crystals": ["RuSi is indexed in Pm-3m, with a = 2.908 Å, as DFT relaxed it. It started from the Materials Project's entry mp-381, which PET-MAD relaxed first."], "structure_relaxed_by_PET_MAD": {"cell_angstrom": [[0.0, 7.123, 0.0], [-10.282, 3.562, 0.0], [0.0, 0.0, 29.532]], "elements": ["Ru", "Ru", "Ru", "Ru", "Ru", "Si", "Si", "Si", "Si", "Si", "Ru", "Ru", "Ru", "Ru", "Ru", "Si", "Si", "Si", "Si", "Si", "Ru", "Ru", "Ru", "Ru", "Ru", "Si", "Si", "Si", "Si", "Si", "Ru", "Ru", "Ru", "Ru", "Ru", "Si", "Si", "Si", "Si", "Si", "Ru", "Ru", "Ru", "Ru", "Ru", "Si", "Si", "Si", "Si", "Si", "Na", "Na", "Na", "Na", "Na", "Na", "Na", "Na", "Na", "Na", "Na", "Na", "Na", "Na", "Na", "Na", "Na", "Na", "Na", "Na", "Na", "Na", "Na", "Na"], "positions_angstrom": [[-2.038, 1.292, 12.834], [-4.054, 4.741, 12.87], [-6.222, 8.259, 12.791], [-8.157, 4.726, 12.799], [-0.093, 4.707, 12.868], [-6.12, 3.541, 12.233], [-8.285, 7.112, 12.239], [0.005, -0.003, 12.289], [-2.079, 3.586, 12.142], [-4.095, 7.139, 12.275], [-4.136, 2.366, 11.196], [-6.137, 5.916, 11.184], [-8.265, 9.48, 11.203], [0.03, 2.361, 11.185], [-2.058, 5.98, 11.204], [-2.055, 1.19, 10.476], [-4.113, 4.757, 10.499], [-6.181, 8.296, 10.456], [-8.215, 4.74, 10.46], [-0.001, 4.751, 10.501], [-6.18, 3.548, 9.584], [-8.216, 7.12, 9.579], [-0.004, 0.0, 9.571], [-2.057, 3.571, 9.601], [-4.108, 7.129, 9.572], [-4.113, 2.374, 8.771], [-6.169, 5.936, 8.771], [-8.225, 9.498, 8.771], [0.0, 2.374, 8.771], [-2.056, 5.936, 8.771], [-2.056, 1.187, 7.965], [-4.113, 4.749, 7.965], [-6.169, 8.311, 7.965], [-8.225, 4.749, 7.965], [0.0, 4.749, 7.965], [-6.169, 3.562, 7.002], [-8.225, 7.123, 7.002], [-10.282, 10.685, 7.002], [-2.056, 3.562, 7.002], [-4.112, 7.123, 7.002], [-4.112, 2.374, 6.351], [-6.169, 5.936, 6.351], [-8.225, 9.498, 6.351], [-10.281, 5.936, 6.351], [-2.056, 5.936, 6.351], [-2.056, 1.187, 5.5], [-4.112, 4.749, 5.5], [-6.169, 8.31, 5.5], [-8.225, 4.749, 5.5], [-10.282, 8.31, 5.5], [-12.292, 14.217, 15.228], [-12.448, 10.1, 14.878], [-9.706, 12.824, 14.878], [-8.335, 9.416, 14.698], [-14.984, 12.983, 14.812], [-16.343, 16.573, 14.789], [-14.287, 15.383, 17.984], [-14.259, 11.764, 18.074], [-10.891, 12.874, 18.256], [-10.746, 9.335, 18.031], [-7.383, 10.791, 17.986], [-7.479, 7.209, 18.008], [-12.565, 14.181, 21.055], [-12.565, 10.619, 21.055], [-9.138, 11.806, 21.055], [-9.138, 8.244, 21.055], [-15.992, 12.993, 21.055], [-15.992, 16.555, 21.055], [-14.279, 15.368, 24.032], [-14.279, 11.806, 24.032], [-10.852, 12.993, 24.032], [-10.852, 9.432, 24.032], [-7.424, 10.619, 24.032], [-7.424, 7.057, 24.032]]}, "structure_relaxed_by_DFT": {"cell_angstrom": [[0.0, 7.123, 0.0], [-10.282, 3.562, 0.0], [0.0, 0.0, 29.532]], "elements": ["Ru", "Ru", "Ru", "Ru", "Ru", "Si", "Si", "Si", "Si", "Si", "Ru", "Ru", "Ru", "Ru", "Ru", "Si", "Si", "Si", "Si", "Si", "Ru", "Ru", "Ru", "Ru", "Ru", "Si", "Si", "Si", "Si", "Si", "Ru", "Ru", "Ru", "Ru", "Ru", "Si", "Si", "Si", "Si", "Si", "Ru", "Ru", "Ru", "Ru", "Ru", "Si", "Si", "Si", "Si", "Si", "Na", "Na", "Na", "Na", "Na", "Na", "Na", "Na", "Na", "Na", "Na", "Na", "Na", "Na", "Na", "Na", "Na", "Na", "Na", "Na", "Na", "Na", "Na", "Na"], "positions_angstrom": [[-2.06, 1.274, 12.805], [-4.057, 4.734, 12.828], [-6.2, 8.294, 12.775], [-8.186, 4.724, 12.776], [-0.068, 4.729, 12.83], [-6.137, 3.558, 12.168], [-8.259, 7.117, 12.183], [-0.009, 0.003, 12.217], [-2.06, 3.578, 12.116], [-4.11, 7.126, 12.209], [-4.127, 2.372, 11.178], [-6.143, 5.926, 11.191], [-8.254, 9.487, 11.195], [0.017, 2.368, 11.182], [-2.057, 5.97, 11.194], [-2.055, 1.19, 10.431], [-4.114, 4.756, 10.446], [-6.178, 8.306, 10.422], [-8.22, 4.744, 10.423], [0.002, 4.754, 10.449], [-6.182, 3.554, 9.6], [-8.215, 7.119, 9.6], [-0.003, 0.0, 9.586], [-2.055, 3.573, 9.611], [-4.11, 7.126, 9.588], [-4.113, 2.374, 8.771], [-6.169, 5.936, 8.771], [-8.225, 9.498, 8.771], [0.0, 2.374, 8.771], [-2.056, 5.936, 8.771], [-2.056, 1.187, 7.965], [-4.113, 4.749, 7.965], [-6.169, 8.311, 7.965], [-8.225, 4.749, 7.965], [0.0, 4.749, 7.965], [-6.169, 3.562, 7.002], [-8.225, 7.123, 7.002], [-10.282, 10.685, 7.002], [-2.056, 3.562, 7.002], [-4.112, 7.123, 7.002], [-4.112, 2.374, 6.351], [-6.169, 5.936, 6.351], [-8.225, 9.498, 6.351], [-10.281, 5.936, 6.351], [-2.056, 5.936, 6.351], [-2.056, 1.187, 5.5], [-4.112, 4.749, 5.5], [-6.169, 8.31, 5.5], [-8.225, 4.749, 5.5], [-10.282, 8.31, 5.5], [-12.328, 14.197, 15.145], [-12.506, 10.082, 14.875], [-9.713, 12.903, 14.857], [-8.355, 9.421, 14.677], [-15.068, 13.098, 14.865], [-16.346, 16.605, 14.698], [-14.235, 15.372, 17.994], [-14.257, 11.755, 18.033], [-10.885, 12.867, 18.198], [-10.715, 9.318, 17.918], [-7.355, 10.821, 17.945], [-7.477, 7.24, 17.915], [-12.561, 14.179, 21.017], [-12.561, 10.617, 21.017], [-9.134, 11.804, 21.017], [-9.134, 8.242, 21.017], [-15.988, 12.992, 21.017], [-15.988, 16.553, 21.017], [-14.275, 15.366, 23.993], [-14.275, 11.804, 23.993], [-10.847, 12.992, 23.993], [-10.847, 9.43, 23.993], [-7.42, 10.617, 23.993], [-7.42, 7.055, 23.993]]}, "work_of_adhesion_is_capped": "The calculated work to part is larger than the metal's own work of cohesion, so the work of adhesion is the latter. The work to part is the interface's, and a margin of under about 0.1 J/m² doesn't settle which would break first.", "notes_on_the_results": {"warnings": ["The first layer's atoms have moved sideways against one another by 0.8 Å in rms, so that layer has turned or rearranged under the rest of the film, and the results are for that structure. In PET-MAD this placing takes 1.27 J/m² to part, against a median of 1.26 for all 16."]}, "run_times": ["search of a film's placings with PET-MAD (74 atoms): 68 s on 16 vCPUs (Intel Xeon).", "r²SCAN+rVV10 relaxation of a slab, 5 runs (24 to 74 atoms): 20 to 136 s each on 16 vCPUs (AMD EPYC)."]}